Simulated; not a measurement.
{"formula": "CaRh2PdB", "space_group": "P4/mmm", "property": "orbital make-up of the electronic states", "method": {"name": "r²SCAN, with Löwdin's projections of the states", "program": "our DFT code", "known_error": "In our tests on 61 crystals, our DFT code and VASP agreed within 0.05 eV on a centre and 1 point on a share nine times in ten, but another choice of orbitals often changes a share by 10 to 60% of itself, and typically moves a centre by 0.1 eV, or by 0.3 for an early metal's d and 0.7 for a metal's p."}, "notes": ["Our DFT code projects the states on free atoms' orbitals, made orthogonal by Löwdin's method, and our own script averages over energy, so counts and shares are approximate.", "A shell's centre is the mean energy of the middle 80% of its filled states, over all its element's atoms, and its marks are the means around their 10% and 90% points. Its count includes its share of the bonds, so a formally empty shell has one too.", "Energies are from the Fermi level, and states are counted down to −12 eV, or −17 for B 2p. A shell may have gaps between its marks, so its centre is a mean and needn't be a level. Weight in a distant band can pull a mark far out, and the centre too.", "Densities of states are of both spins, and are converged to about 5%, except beside narrow peaks and in dips. Those at the Fermi level are averaged over about 0.1 eV, so beside a steep edge they take in its tail.", "The rest of the states lies in shells that aren't named, such as most elements' outer s, or in no orbital, as between the atoms. Most metals' empty p shells aren't projected on, so their neighbours' counts and shares take in part of that weight.", "The empty d shell of Ca is projected on for the shares, and not for the counts.", "The d shell of Ca is wide enough to take in part of the neighbours' states, so its weight at the Fermi level can be too high."], "caution": "The crystal's structure or ground state is in some doubt; see the notes after the results.", "values": {"filled_shells": {"Rh 4d": {"electrons_per_atom": 8.5, "centre_eV": -1.99, "lower_mark_eV": -4.4, "upper_mark_eV": -0.5}, "Pd 4d": {"electrons_per_atom": 9.3, "centre_eV": -3.1, "lower_mark_eV": -4.9, "upper_mark_eV": -1.3}, "B 2p": {"electrons_per_atom": 2.5, "centre_eV": -3.97, "lower_mark_eV": -5.8, "upper_mark_eV": -0.8}}, "states_at_the_fermi_level_per_eV_per_atom": 0.67, "mean_states_per_eV_per_atom_in_ranges_from_the_fermi_level": {"−1.5 to 0 eV": 1.2, "−0.3 to 0 eV": 0.88, "0 to 0.3 eV": 0.48, "0 to 1.5 eV": 0.23}, "shares_at_the_fermi_level_percent": {"Rh 4d": 69, "Pd 4d": 16, "B 2p": 4, "Ca 3d": 3, "the rest": 8}, "states_at_the_fermi_level_per_eV_per_atom_of_its_element": {"Ca 3d": 0.11, "Rh 4d": 1.15, "Pd 4d": 0.54, "B 2p": 0.12}}, "structure": {"cell": {"a": 4.177, "c": 4.245}, "sites": [["Ca", "1a", 0, 0, 0], ["Rh", "2e", 0, 0.5, 0.5], ["Pd", "1c", 0.5, 0.5, 0], ["B", "1d", 0.5, 0.5, 0.5]], "relaxed_in": "r²SCAN", "starting_structure": "a calculated one from the Alexandria database"}, "ground_state": {"method": "r²SCAN", "program": "our DFT code", "energy_above_hull_meV_per_atom": 98, "magnetic_order": "ferromagnetic", "kind_of_order_is_decided_in_this_method": false}, "notes_on_the_results": {"notes": ["Within 1.5 eV of the Fermi level the density of states, per eV and atom and averaged over about 0.1 eV, is highest (1.53) at −1.25 eV. Within 1.5 eV of the Fermi level it is lowest (0.058) at +0.85 eV.", "The remaining notes are on the crystal's structure and ground state.", "The magnetic order is undecided, since the lowest states are too close to rank with confidence. DFT often gives a metal weak moments that the real one lacks, so this one's may not be real."]}, "run_times": {"this_property": ["Our DFT code, r²SCAN single point with density of states, 2 runs (5 atoms, 9×9×9 k-mesh, 16×16×16 k-mesh for the density of states, spin-polarised): 12 to 25 s each on 16 vCPUs.", "Of these, the runs added for the analysis of the shells (methods run: r²SCAN) used 6.7 vCPU-minutes.", "Of these, the runs added for the analysis of the Fermi level (methods run: r²SCAN) used 3.2 vCPU-minutes.", "A calculation may also rest on runs that weren't added for it."]}}